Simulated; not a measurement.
{"material": "amorphous Ge₃₄As₂₉Se₃₇", "family": "selector and phase-change alloys", "design": {"base": "Ge", "second": "Se", "second_percent": 37, "third": "As", "third_percent": 29, "fourth": null, "fourth_percent": 0}, "nominal_atomic_percent": {"As": 29.0, "Ge": 34.0, "Se": 37.0}, "method": "One cell of this glass, which learned potentials quenched from the melt and DFT then relaxed. One cell's values scatter about the glass's. The melts were cooled under a load, which was chosen to bring six trial glasses near their measured densities. So fast a quench leaves more disorder than a real glass has, and the composition may really crystallise or unmix. VASP then calculated the cells in r²SCAN+rVV10 at one k-point, without spin. A cell counts as relaxed if no force is over 0.15 eV/Å. A learned potential proposes how the ions follow a strain or a field, and directions in which it slides are pinned. That can leave one cell's modulus a fifth too high. The moduli are Voigt's averages, an upper bound. Neighbours are counted within 0.4 Å of the sum of their covalent radii but not across four-membered rings, and their means are over the atoms. The mean bond length averages each kind of bond's median. The formation energy is from the elements' crystals and molecules, whose runs had their own cutoff and k-meshes, with no correction. The electrons' responses are plain r²SCAN's. The spectrum is of independent electrons on a finer mesh, with the empty bands raised by HSE06's shift. Tauc's line is fitted where α is 100,000 to 400,000 per cm. The index is at 1550 nm, from that spectrum alone. The index leaves out the defects' absorption, below the Tauc gap or under 0.25 eV in r²SCAN. A nearly gapless cell's index can be a fifth from the others'.", "check_against_measurements": {"summary": "Against measurements on chalcogenide films and glasses, this method's mean error, and its root-mean-square error in a change, were: density 3% low and 4% (32 cases, and 1 with no value); Young's modulus 14% low and 20% (32 cases); index 7% high and 11% (18 cases); dielectric constant κ 4% high and 24% (8 cases, and 2 with no value); Tauc gap 22% low and 29% (27 cases). Over amorphous materials of all sorts, they were 1% high and 2% for 50 bond lengths, and 1% high and 13% for 53 coordination numbers. Between like materials the Tauc gap did no better than predicting no change. There were too few cases to judge dielectric constant κ. No formation energy or thermal conductivity was compared.", "properties": {"density": {"bar": "met", "least_change_taken_as_resolved": "10%"}, "Young's modulus": {"bar": "missed, with an error in a change of 20%, against a bar of 13% and 44% for predicting no change", "least_change_taken_as_resolved": "22%"}, "refractive index": {"bar": "missed, with an error in a change of 11%, against a bar of 3.5% and 22% for predicting no change", "least_change_taken_as_resolved": "13%"}, "mean bond length": {"bar": "missed, with an error in a change of 2.7% among films, against a bar of 2% and 22% for predicting no change", "least_change_taken_as_resolved": "4%"}, "mean coordination number": {"bar": "missed, with an error in a change of 13% (15% among films), against a bar of 10% and 69% for predicting no change", "least_change_taken_as_resolved": "17%"}}, "failed": {"Tauc gap, between like materials": "an error in a change of 29%, against a bar of 9% and 24% for predicting no change"}}, "atoms_in_the_cell": {"As": 30, "Ge": 35, "Se": 38}, "density_g_per_cm3": 4.641, "youngs_modulus_gpa": 32.595, "mean_coordination": 2.971, "mean_bond_length_angstrom": 2.448, "formation_energy_ev_per_atom": -0.06, "bulk_modulus_gpa": 21.997, "shear_modulus_gpa": 13.006, "failures": [], "structure_from_the_learned_potential": {"cubic_cell_side_angstrom": 13.972, "positions_angstrom": {"As": [[0.677, 3.288, 7.428], [3.087, 3.232, 7.886], [6.096, 3.051, 9.794], [9.462, 9.834, 12.274], [1.461, 9.274, 9.294], [0.507, 10.744, 6.242], [1.171, 13.679, 5.189], [6.664, 7.001, 8.973], [3.731, 2.496, 3.643], [9.055, 9.01, 6.78], [0.955, 7.282, 7.833], [7.37, 9.138, 13.468], [12.156, 7.476, 10.057], [11.783, 13.451, 6.315], [1.506, 8.561, 5.795], [4.072, 1.063, 13.675], [10.76, 10.435, 5.707], [6.026, 2.936, 2.909], [0.84, 7.078, 2.487], [10.612, 6.281, 1.808], [11.839, 1.678, 5.333], [2.562, 10.534, 7.542], [12.51, 7.62, 7.63], [7.714, 4.752, 9.077], [13.438, 7.437, 4.488], [6.468, 7.115, 12.323], [12.256, 9.549, 3.908], [11.162, 5.121, 3.86], [11.502, 1.21, 2.913], [8.245, 5.699, 13.246]], "Ge": [[9.25, 2.149, 2.55], [2.54, 12.334, 10.527], [1.945, 9.23, 1.847], [0.302, 2.038, 5.352], [9.119, 13.532, 6.4], [0.557, 2.415, 11.515], [10.569, 8.622, 2.381], [5.912, 10.657, 12.211], [11.17, 9.499, 0.112], [2.199, 11.014, 3.797], [3.524, 0.212, 4.527], [4.577, 6.925, 13.927], [5.065, 6.413, 3.517], [10.711, 2.494, 7.596], [1.971, 12.987, 1.088], [12.901, 6.476, 1.027], [7.557, 9.6, 4.951], [10.659, 12.93, 9.687], [3.505, 0.803, 8.017], [1.992, 9.828, 13.383], [12.447, 10.056, 7.44], [13.846, 10.808, 12.209], [12.398, 5.05, 9.893], [3.165, 2.105, 11.61], [7.427, 3.375, 13.273], [7.191, 11.206, 2.009], [5.324, 3.002, 0.56], [0.233, 1.514, 9.139], [12.487, 3.458, 2.553], [4.028, 3.86, 5.689], [6.802, 6.588, 6.569], [9.078, 12.123, 13.046], [9.121, 5.331, 10.983], [3.634, 8.494, 10.109], [12.004, 0.624, 8.472]], "Se": [[4.293, 6.603, 8.862], [8.974, 4.081, 3.89], [8.533, 1.889, 7.262], [10.643, 13.57, 11.987], [5.417, 10.072, 9.934], [12.683, 11.308, 0.37], [8.698, 12.331, 8.541], [9.774, 7.447, 10.048], [0.678, 4.72, 10.488], [5.524, 8.297, 5.383], [8.175, 8.825, 2.724], [13.154, 4.179, 0.384], [3.769, 4.865, 0.853], [3.896, 11.347, 13.284], [9.079, 6.764, 5.908], [7.652, 2.034, 11.324], [2.815, 7.685, 12.371], [0.784, 13.126, 12.022], [12.596, 7.801, 13.064], [12.103, 10.97, 9.63], [7.278, 0.878, 2.972], [6.949, 12.767, 12.141], [7.137, 11.832, 4.478], [4.355, 8.392, 1.914], [0.392, 12.734, 3.095], [4.337, 0.337, 10.251], [1.454, 13.539, 8.337], [9.318, 12.347, 1.44], [10.963, 3.863, 11.321], [9.474, 2.483, 0.216], [6.359, 4.299, 6.058], [4.878, 13.633, 6.456], [0.661, 3.508, 3.544], [4.0, 12.621, 2.76], [2.095, 1.445, 0.988], [11.459, 4.721, 7.645], [3.084, 5.898, 4.916], [4.554, 4.08, 11.31]]}}, "structure_relaxed_by_dft": {"cubic_cell_side_angstrom": 14.073, "positions_angstrom": {"As": [[0.647, 3.286, 7.413], [3.058, 3.418, 7.862], [6.184, 3.227, 9.883], [9.466, 9.864, 12.387], [1.29, 8.778, 9.55], [0.443, 10.861, 6.586], [1.249, 13.77, 5.222], [6.78, 7.099, 8.972], [3.824, 2.567, 3.645], [9.018, 9.113, 6.861], [0.926, 7.183, 7.66], [7.405, 9.19, 13.632], [12.342, 7.484, 10.138], [11.842, 13.524, 6.299], [1.304, 8.718, 5.741], [4.136, 1.103, 13.685], [10.762, 10.57, 5.849], [6.122, 2.968, 2.879], [0.788, 7.255, 2.554], [10.708, 6.376, 1.987], [11.911, 1.685, 5.353], [2.152, 10.661, 8.315], [12.58, 7.573, 7.68], [7.859, 4.882, 9.204], [13.44, 7.739, 4.5], [6.552, 7.162, 12.46], [12.238, 9.885, 3.966], [11.282, 5.101, 3.985], [11.63, 1.197, 2.907], [8.352, 5.768, 13.392]], "Ge": [[9.368, 2.143, 2.572], [2.488, 12.404, 10.312], [1.975, 9.353, 1.826], [0.28, 1.985, 5.366], [9.178, 13.668, 6.412], [0.666, 2.374, 11.574], [10.638, 8.763, 2.453], [5.873, 10.665, 12.368], [11.207, 9.565, 0.125], [2.318, 11.131, 3.797], [3.606, 0.307, 4.564], [4.642, 6.94, 14.049], [5.125, 6.437, 3.484], [10.835, 2.419, 7.796], [2.071, 13.212, 1.131], [12.957, 6.569, 1.111], [7.581, 9.674, 4.967], [10.754, 12.921, 9.747], [3.694, 1.047, 8.053], [2.011, 9.888, 13.437], [12.451, 10.039, 7.579], [13.917, 10.726, 12.122], [12.531, 5.044, 10.0], [3.308, 2.175, 11.594], [7.522, 3.439, 13.384], [7.215, 11.232, 1.944], [5.405, 3.01, 0.533], [0.277, 1.529, 9.179], [12.592, 3.478, 2.592], [4.05, 3.966, 5.674], [6.87, 6.612, 6.575], [9.084, 12.179, 13.094], [9.263, 5.432, 11.113], [3.632, 8.341, 10.241], [12.173, 0.482, 8.501]], "Se": [[4.443, 6.583, 8.872], [9.143, 4.0, 4.052], [8.648, 1.912, 7.395], [10.595, 13.681, 12.016], [5.321, 10.043, 10.113], [12.756, 11.358, 0.199], [8.817, 12.376, 8.514], [9.953, 7.509, 10.109], [0.734, 4.705, 10.544], [5.58, 8.31, 5.382], [8.224, 8.869, 2.745], [13.265, 4.286, 0.448], [3.857, 4.89, 0.895], [3.971, 11.361, 13.573], [9.161, 6.878, 5.948], [7.742, 2.147, 11.393], [2.826, 7.649, 12.579], [0.549, 13.054, 11.708], [12.58, 7.794, 13.202], [11.993, 10.846, 9.812], [7.348, 0.893, 2.9], [6.941, 12.774, 12.218], [7.107, 11.872, 4.433], [4.391, 8.414, 1.928], [0.461, 12.815, 3.104], [4.586, 0.577, 10.213], [1.667, 13.814, 8.277], [9.343, 12.416, 1.394], [11.088, 3.943, 11.5], [9.578, 2.535, 0.24], [6.396, 4.315, 6.099], [5.041, 13.952, 6.472], [0.661, 3.526, 3.604], [4.057, 12.818, 2.759], [2.148, 1.572, 0.884], [11.494, 4.667, 7.805], [3.109, 5.988, 4.862], [4.664, 4.238, 11.445]]}}, "run_times": ["melt and quench on a learned NEP in LAMMPS, and an anneal on PET-MAD-S 1.6, 6 runs (97 to 103 atoms): 898 to 1,317 s each on 4 vCPUs (AMD EPYC, Intel Xeon).", "r²SCAN+rVV10 relaxation in VASP, 6 runs (97 to 103 atoms): 336 to 1,384 s each on 16 vCPUs (AMD EPYC, Intel Xeon).", "r²SCAN response to a field in VASP, 4 runs (97 to 103 atoms): 1,528 to 2,965 s each on 16 vCPUs (AMD EPYC, Intel Xeon).", "r²SCAN+rVV10 force constants in VASP, 4 runs (97 to 103 atoms): 422 to 604 s each on 16 vCPUs (AMD EPYC).", "r²SCAN+rVV10 elastic constants in VASP, 6 runs (97 to 103 atoms): 577 to 1,021 s each on 16 vCPUs (AMD EPYC, Intel Xeon).", "HSE06 levels in VASP, 4 runs (97 to 103 atoms): 107 to 213 s each on 16 vCPUs (AMD EPYC, Intel Xeon).", "r²SCAN optical spectrum in VASP, 4 runs (97 to 103 atoms): 375 to 572 s each on 16 vCPUs (AMD EPYC)."]}